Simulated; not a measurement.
{"formula": "Li6Pu2O7", "space_group": "P-1", "property": "Bader charges", "method": {"name": "r²SCAN+U (U = 1 eV on Pu), with Bader's analysis of the density", "program": "our DFT code", "known_error": "In our tests on over 100 crystals, our DFT code's and VASP's mean charges of an element differed by 0.01 e in the median, and by about 0.3 e at most, in perchlorates, where our DFT code's match a calculation with all the electrons."}, "notes": ["Sites are numbered by element in the order of the structure's list, and are given only where an element's atoms differ by 0.05 e or more.", "A Bader charge is not an oxidation state: in a salt it's usually smaller, and in an alloy it also counts how the atoms share the space.", "Our own script averages the atoms' charges, and gives any maximum of the density on a bond between two like atoms of a non-metal or metalloid to those atoms.", "The values leave out spin–orbit coupling.", "The remaining notes are on the crystal's structure and ground state.", "With spin–orbit coupling a gap in r²SCAN+U is usually too narrow, so it needn't be nearer the real one than the gap without.", "r²SCAN+U can choose the wrong magnetic order, or give one to a crystal that really has none."], "caution": "The crystal's structure or ground state is in some doubt; see the notes after the results.", "structure": {"cell": {"a": 5.915, "b": 5.653, "c": 5.975, "alpha": 66.95, "beta": 86.42, "gamma": 85.31}, "sites": [["Li", "2i", 0.1713, 0.2116, 0.1607], ["Li", "2i", 0.1284, 0.4158, 0.6641], ["Li", "2i", 0.5291, 0.7682, 0.5719], ["Pu", "2i", 0.3316, 0.7451, 0.0587], ["O", "1a", 0, 0, 0], ["O", "2i", 0.1798, 0.4303, 0.342], ["O", "2i", 0.3399, 0.5044, 0.8359], ["O", "2i", 0.4506, -0.0075, 0.248]], "relaxed_in": "r²SCAN+U (U = 1 eV on Pu)", "starting_structure": "a calculated one from the Open Quantum Materials Database"}, "values": {"mean_charges_e": {"Li": 0.89, "Pu": 2.36, "O": -1.44}, "charges_of_unlike_sites_e": {"O1": -1.45, "O2": -1.47, "O3": -1.41, "O4": -1.42}, "mean_basin_volumes_Å3": {"Li": 3.3, "Pu": 16.9, "O": 18.3}}, "ground_state": {"method": "r²SCAN+U", "program": "our DFT code", "energy_above_hull_meV_per_atom": 48, "magnetic_order": "antiferromagnetic"}, "notes_on_the_results": {"notes": ["The remaining notes are on the crystal's structure and ground state.", "The crystal's relaxation moved far from the starting structure.", "The ground state's moments on plutonium are the spins alone, without the orbital moments that spin–orbit coupling brings. The real moments on plutonium, and their order, may be quite different, or they may vanish."]}, "run_times": {"this_property": ["Our DFT code, r²SCAN+U single point with Bader charges (30 atoms, 120 k-points, spin-polarised): 1.7 min on 16 vCPUs (Intel Xeon)."]}}